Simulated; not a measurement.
{"formula": "NaCdInBr6", "space_group": "P312", "property": "refractive index and optical absorption", "method": {"name": "r²SCAN+rVV10 by independent particles, moved to HSE06's gap, without excitons, local fields, phonons or spin–orbit coupling", "program": "dft", "known_error": "In our tests on 54 crystals with direct gaps over 1.2 eV, it missed the refractive index measured below the gap by 3% on average, while Abbe numbers were about a quarter too high, and absorption near the edge was often only half the measured."}, "notes": ["The onsets share the error of HSE06's gap. In our tests on 31 oxides and halides of Zn, Cd, Ga, In, Ge, Sn or Sb, HSE06's gap was nearly always narrower than the measured one, by 0.55 eV on average.", "The remaining notes are on the crystal's structure and ground state.", "The gap of a halide in r²SCAN+rVV10 is typically 25 to 35% too narrow, by our tests."], "caution": "Some of these results are doubtful; see the notes after them.", "values": {"refractive_index_at_long_wavelengths": 1.92, "electronic_permittivity": 3.69, "refractive_index_at_589_nm": 1.98, "refractive_index_at_589_nm_by_polarisation": {"across c": 1.98, "along c": 1.96}, "birefringence_at_long_wavelengths": 0.017, "birefringence_at_589_nm": 0.018, "abbe_number": 23, "onset_of_direct_absorption_at_1_per_μm_eV": 3.66, "onset_above_band_gap_eV": 0.11, "onset_of_direct_absorption_at_10_per_μm_eV": 4.46, "direct_absorption_at_589_nm_per_μm": 0, "efficiency_of_an_ideal_solar_cell_0.5_μm_thick_by_direct_absorption_percent": 0.7}, "structure": {"cell": {"a": 6.912, "c": 6.44}, "sites": [["Na", "1a", 0, 0, 0], ["Cd", "1d", "1/3", "2/3", 0.5], ["In", "1f", "2/3", "1/3", 0.5], ["Br", "6l", 0.3576, 0.0083, 0.7419]], "relaxed_in": "r²SCAN+rVV10", "starting_structure": "a calculated one from the Alexandria database"}, "ground_state": {"method": "r²SCAN+rVV10", "program": "dft", "energy_above_hull_meV_per_atom": 15, "magnetic_order": "none"}, "notes_on_the_results": {"notes": ["Every transition is moved up by 0.65 eV, which makes the least direct gap 3.59 eV, as in HSE06. The band gap in HSE06 is 3.55 eV, and without phonons nothing is absorbed between the two.", "The transition across r²SCAN+rVV10's least direct gap, at Γ, is allowed: its Kane energy 2|p|²/m is 1.16 eV, as a mean over polarisations (0.00 across c and 3.5 along c). Another strong transition lies only 0.08 eV higher, and isn't counted.", "The polarisations' onsets lie close together: their spread, from where one reaches 1 per μm to where all do, is 0.08 eV.", "Up to 11 eV, the mean ε₂, smoothed by 0.1 eV, has peaks of 3.9 at 6.6 eV, 6.1 at 8.0 eV and 4.3 at 9.4 eV.", "Spin–orbit coupling, which is left out, narrows the least direct gap by 0.12 eV, and may move the onsets by as much."]}, "run_times": {"this_property": ["HSE06 single point with band energies (9 atoms, 4×4×4 k-mesh, bands at 3 k-points): 57 s on 16 vCPUs (Intel Xeon).", "r²SCAN+rVV10 single point with independent-particle optics (9 atoms, 80 k-points, 90 bands, k·p interpolation between the k-points): 28 s on 4 vCPUs (AMD EPYC).", "r²SCAN+rVV10 single point with independent-particle optics (9 atoms, 80 k-points, 1 k-point for the optics, 21 empty bands): 15 s on 4 vCPUs (AMD EPYC).", "Together these used 18 vCPU-minutes."]}}